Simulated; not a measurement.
{"film": "amorphous In–Ga–Zn oxide (In:Ga:Zn = 1:2:1)", "defect": "one added F", "series": "Added F atoms in amorphous In–Ga–Zn oxide (In:Ga:Zn = 1:2:1), from site to site", "method": "Plane-wave PAW DFT in our DFT code, at the one k-point (¼, ¼, ¼) and at the film's own fixed lattice. r²SCAN found the structures, with the middle of a smooth cutoff at 330 eV in the searches and then at 540 eV. HSE06, DD-PBE0 and HISS are single points at those structures, at 510 eV. DD-PBE0 has 1/ε∞ = 0.287 of exact exchange, by the film's calculated ε∞, and HISS is a double range-separated hybrid. An even number of electrons was relaxed without spin, and then tested for a lower magnetic state in r²SCAN, but not in the hybrids. \"HSE06, relaxed\" is no single point, but has each structure converged again in HSE06. At each charge DFT relaxed starting structures about the site. Where a first round of those gave a form of the wanted sort, with an even number of electrons, a learned potential proposed more. The lowest form of that sort was taken, which needn't be the lowest in the cell. Where hops were searched, it then settled, step by step, into any lower minimum that it reaches with its charge kept, either over less than 0.2 eV or, if that minimum is no hop away, by a way no higher than its lowest hop. The film wasn't annealed about it. Only the ion F⁻ was searched, between the film's atoms or in the place of an O that it pushes out. The first starts lay within about 3.5 Å of the chosen O, and were followed wherever they relaxed to. A formation energy has the Fermi level at the same method's conduction edge, counts F from ½F₂ at rest, and has Kumagai and Oba's correction for a charge's images. The edges are from a 2×2×2 mesh through Γ. Electrons that spread over more than a quarter of the atoms are the band's, and give no value. Atoms' charges and spins, lengths and harmonic wavenumbers are r²SCAN's, the last with all but the defect's own atoms held. A free energy adds the ideal gases, those atoms' modes and an O₂'s spin states, less the chosen O's three modes for each O of the film that those atoms include or replace, and no other change in the film's vibrations or edges. To see whether the glass itself had relaxed, each of r²SCAN's forms was undone and relaxed, which can miss a gain. A form one hop away wasn't, and may include one. It's the end of a hop that was recorded, and others may end lower. In, Ga and Zn count as bonded to O, F or N within 2.65, 2.35 and 2.5 Å, and to Cl within 0.35 more. Two anions are bonded within 2.1 Å, or 2.3 with Cl. A metal's count of O leaves out an added O₂. Its bond to O is broken or made if it passes that length by 0.15 Å on both sides. Coordinates are in Å from the middle of the defect's anions, or from the O that has most of a lone hole, as are a form's distances to the chosen site and to other forms. The film's change leaves out any atom that is added or taken out, with its bonds.", "film's_making": "The film is modelled by 8 cubic, periodic and stoichiometric cells of 171 atoms, with no surface and no hydrogen of their own. A learned potential cooled each from a melt, at 10 K/ps from 1,900 to 700 K, at no pressure. r²SCAN relaxed the cells to zero pressure, though a cube keeps a shear stress of about 1 GPa, and aged them: it put a vacancy (neutral, and +2) or a proton at each O, or a hydride beside each metal atom, relaxed, undid that and relaxed again, and kept any form that was over 0.04 eV lower with no O–O or metal–metal bond. A wider search can still find lower ones. A sputtered or ALD film isn't made so, and its structure may differ.", "known_errors": "At 30 sites of ten such defects in three compositions, r²SCAN's search was repeated with up to twice the starts and other random shakes. Of their 55 forms, 51 kept their energy within 0.05 eV. The other four differed by 0.3 to 0.5 eV (20 to 35% of r²SCAN's mean gap), two each way, so a search can miss a lower form. In cells four times as large, relaxed again in r²SCAN at the lower cutoff and with no new search, 55 formation energies moved by 0.13 eV, and 39 levels by 0.12 (root mean squares; both about 9% of that gap). Those of charged added O, of two holes and of two trapped electrons moved by up to 0.5. At the same structures, 16 r²SCAN levels differed in VASP by 0.04 eV, and 47 formation energies by 0.08 (root mean squares; 3 and 6% of that gap).", "lab_check": "No energy or level of this defect in an amorphous film was compared with a measurement, so those and their trends with composition are unchecked. In crystals, the enthalpies of making ZnF₂ and GaF₃ from their metals' oxides and F₂, with O₂ given off, were compared with measured ones, at 298 K and with r²SCAN's harmonic modes. HSE06's were 2.5% off (0.05 eV for each F; a root mean square), within our bar of 0.2 eV, r²SCAN's and DD-PBE0's 3%, and HISS's 6%. HSE06's gap of amorphous InGaZnO₄ is 21% under measured ones, and DD-PBE0's and HISS's are 8 to 9% over.", "cell": {"atoms": "In18 Ga36 Zn18 O99", "side_Å": 13.03, "film's_density_g/cm³": 5.66}, "site": "cell 5, site 157, an O that was chosen at random, apart from its cell's others, though its defect then led to a lower form of the cell", "cell's_gap_eV": {"r²SCAN": 1.52, "HSE06": 2.6, "DD-PBE0": 3.67, "HISS": 3.56, "HSE06, relaxed": 2.66}, "calculated_static_permittivity_in_the_correction": 12.2, "charges": [{"charge": "−1", "starting_structures": "46", "it_is": "a fluoride ion", "its_anions": [{"atom": "F", "its_metals_(and_how_many_O_each_has)": "Ga at 1.87 Å (3 O), In at 2.18 Å (5 O)", "Bader_charge_e": -0.79}], "from_the_chosen_site_Å": 6.57, "film's_change": {"furthest_move": "O by 3.08 Å", "move_over_0.5_Å": "7 O, 2 In and 2 Ga", "bonds_broken": "3 In–O, 3 Ga–O and 1 Zn–O", "bonds_made": "3 In–O, 4 Ga–O and 2 Zn–O"}, "atoms_within_3.5_Å_xyz": "F 0.00 0.00 0.00; Ga 1.35 0.22 1.27; In -1.46 -0.18 -1.60; O 2.45 0.62 -1.36; O 2.48 -1.16 1.01; O 0.58 -0.14 2.87; O -2.98 -0.48 -0.31; O -1.83 1.94 -1.52; O 2.20 1.84 1.11; O -0.12 0.52 -3.12; O -1.13 -2.15 -2.19; O -0.29 3.12 1.49; Zn 3.12 -1.29 -0.79", "its_own_atoms'_wavenumbers_cm⁻¹": [493, 173, 131], "formation_energy_eV": {"r²SCAN": -4.02, "HSE06": -3.97, "DD-PBE0": -4.47, "HISS": -4.55, "HSE06, relaxed": -3.99}, "of_which_the_images'_correction_in_r²SCAN_eV": 0.06, "to_add_for_a_free_energy_eV": {"against": "1 bar of F₂"}}], "notes": ["Adding this defect and undoing it lowered the cell by 0.19 eV in r²SCAN, so the search began again from the lower cell, in which the chosen O may have moved, and all values are counted from that.", "At charge −1, a lower form was kept from the search before that. Its film's change may include the difference between the two cells.", "At charge −1, the film doesn't go back once the defect is undone, but in r²SCAN stays 0.10 eV over where it began."], "note_on_the_runs": "A run of rough relaxations has up to four, with the time of all and the steps of the longest.", "run_times": ["rough r²SCAN relaxations of a search, in our DFT code, 49 runs (171 to 172 atoms): 68 to 1,632 s each on 4 vCPUs (AMD EPYC, Intel Xeon).", "relaxations with a learned potential, and not DFT, 3 runs (172 atoms): 3 to 6 s each on one shared H100.", "r²SCAN relaxation and single point, in our DFT code, 5 runs (171 to 172 atoms): 188 to 685 s each on 8 vCPUs (AMD EPYC, Intel Xeon).", "single points in HSE06, DD-PBE0, HISS, with the search for lower states, in our DFT code (172 atoms): 42 s on one H100.", "HSE06 relaxation and single point, in our DFT code (172 atoms): 25 s on one H100.", "r²SCAN force constants by finite differences, in our DFT code, 2 runs (171 to 172 atoms): 176 to 270 s each on 8 vCPUs (AMD EPYC).", "the molecule F₂ in each method, with its modes, in our DFT code (2 atoms): 127 s on 8 vCPUs (AMD EPYC).", "rough r²SCAN relaxations of a search, in our DFT code (171 atoms): 49 s on 8 vCPUs (AMD EPYC).", "single points in HSE06, DD-PBE0, HISS, with the search for lower states, in our DFT code (171 atoms): 1,791 s on 16 vCPUs (Intel Xeon).", "HSE06 relaxation and single point, in our DFT code (171 atoms): 1,259 s on 16 vCPUs (Intel Xeon).", "single points in r²SCAN, HSE06, DD-PBE0, HISS, with the search for lower states, in our DFT code (171 atoms): 4,005 s on 32 vCPUs (Intel Xeon).", "single points in HSE06, with the search for lower states, in our DFT code (171 atoms): 42 s on one H100."]}